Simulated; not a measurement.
{"formula": "ScAg4", "space_group": "I4/mmm", "property": "electric field gradients and quadrupole couplings", "method": {"name": "r²SCAN", "program": "dft", "known_error": "In our tests on 74 crystals, 83 quadrupole couplings of various elements lay typically 10% from the measured ones, and within 25% four times in five, though small ones can be far off."}, "notes": ["The gradients are for atoms at rest. Vzz is the tensor's principal value of largest size. A coupling is the size of eQVzz/h, for the isotope's tabulated quadrupole moment Q (Stone, IAEA, INDC(NDS)-0833, 2021). A site's number counts its element's sites in the structure's order."], "caution": "Some of these results are doubtful; see the notes after them.", "values": {"sites": {"Sc": {"Vzz_1e21_V_per_m2": -0.06, "asymmetry": 0.01, "Vzz_axis": "along c (towards a neighbouring Ag)", "isotope": "45Sc", "quadrupole_coupling_size_MHz": 0.305, "highest_NQR_line_MHz": 0.065}, "Ag1": {"Vzz_1e21_V_per_m2": 1.58, "asymmetry": 0.0}, "Ag2": {"Vzz_1e21_V_per_m2": -5.21, "asymmetry": 0.0}}}, "structure": {"cell": {"a": 3.502, "c": 14.842}, "sites": [["Sc", "2a", 0, 0, 0], ["Ag", "4e", 0, 0, 0.201], ["Ag", "4e", 0, 0, 0.3978]], "relaxed_in": "r²SCAN", "starting_structure": "a calculated one from the Alexandria database"}, "ground_state": {"method": "r²SCAN", "program": "dft", "energy_above_hull_meV_per_atom": 48, "magnetic_order": "none"}, "notes_on_the_results": {"notes": ["At Sc, a coarser mesh of k-points changes the gradient by 37%.", "At Ag1 and Ag2, a coarser mesh of k-points may change the gradient by up to a quarter, or by 0.04 × 10²¹ V/m² where it is small.", "The remaining notes are on the crystal's structure and ground state.", "The crystal's relaxation began in space group Immm with 5 atoms in the primitive cell, and ended within 0.03 Å of the higher symmetry of space group I4/mmm.", "The crystal lies 48 meV per atom above another structure of this formula, a measured one (COD 2105374) in space group I4/m."]}, "run_times": {"this_property": ["r²SCAN single point with electric field gradients (5 atoms, 4,608 k-points): 13 s on 16 vCPUs (AMD EPYC).", "r²SCAN single point with electric field gradients (5 atoms, 1,944 k-points): 21 s on 4 vCPUs (AMD EPYC).", "Together these used 4.9 vCPU-minutes."]}}